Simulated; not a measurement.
{"step": "Si–H–Si → Si–Si + H on a nearby anion, in a cell of charge +1", "site": "a vacancy of O", "place": "0.9 Å into the amorphous SiO₂ from interface 1, amorphous Al₂O₃ under amorphous SiO₂", "stack": "amorphous Al₂O₃ on amorphous SiO₂", "series": ["the reactions of one O vacancy (at O124, a vacancy of O) in a stack of amorphous Al₂O₃ on amorphous SiO₂, by the reagent", "the step Si–H–Si → Si–Si + H on a nearby anion, in a cell of charge +1, at the O vacancy of amorphous SiO₂ in a stack of amorphous Al₂O₃ on amorphous SiO₂, by its depth at interface 1, amorphous Al₂O₃ under amorphous SiO₂"], "model": "The clean cell has 235 atoms and is 11.0 × 11.0 Å in the plane. It repeats 11 Å of amorphous Al₂O₃ and 13 Å of amorphous SiO₂, with no vacuum. The periodic stack has 11 Å of amorphous Al₂O₃ and 13 Å of amorphous SiO₂, with two abrupt interfaces and no hydrogen. Both glasses were melted and quenched together, with walls to keep their cations from mixing, on the learned potential NEP89, and then annealed on the learned potential PET-MAD, while a restraint kept the layers from polarising along the normal. This one was chosen from 8 that r²SCAN relaxed, by their energies, gaps, built-in fields and odd coordinations. r²SCAN aged it by keeping whichever of 140 local disturbances lowered it, and relaxed its atoms and its period at a fixed area. It is one model of many possible local structures.", "method": "Plane-wave PAW DFT in our DFT code, with waves that fade out about a cutoff of 510 eV and end at 561, the one k-point (¼, ¼, ¼) and 0.01 eV of Gaussian smearing. A model of springs sketched routes for this step, with its possible partners and the sides from which they meet. A learned potential followed those, and proposed 4 routes. The meta-GGA r²SCAN took a single point at each one's top, and relaxed the ends of the lowest 1, with all atoms free in a fixed lattice. It ran a climbing-image nudged elastic band of five inner images on 1 of them. The screened hybrid HSE06 then relaxed that route's ends and band again. The values in the double range-separated hybrid HISS are single points on HSE06's structures. A charge's periodic images are removed by this study's own solution of Komsa and Pasquarello's model for layered dielectrics. A band edge is the bulk's in the same functional, lined up by the potential in its layer. Every functional's start, top and end were solved with a search for lower electronic states. This is one step at one site of one model, and another mechanism can be lower. The energies have no vibrations, tunnelling or temperature.", "known_errors": "Against 10 measured activation energies of H₂'s reaction with dangling bonds and of the H's loss, with zero-point terms, HSE06 was 0.35 eV off on average (16% of their size). That missed our marks, but beat predicting no change between like cases. The others' mean misses were: HISS 0.36 eV (17%), r²SCAN 0.39 eV (18%). At the Si and Ge of a channel, its barriers counted from H₂ in the gas were on average 0.33 eV too low (21%), and its energies to free an H atom 0.48 eV too high (18%). Some of the measured barriers count from H₂ dissolved in the oxide, which could move that first error by 0.1 eV (6%) either way. Those are all in Si, SiGe, SiC or SiO₂, and no other material's, passivant's or step's energy was checked. In 162 cases drawn at random, a wider search from another seed found a top over 0.1 eV lower in r²SCAN for 11, by up to 1.05 eV (65% of its barrier). In 124 cases, VASP's r²SCAN barrier on the same structures differed by 0.01 eV on average (0.9%).", "conventions": "The reaction energy is the end's less the start's. Each is this route's own local minimum, with the reactants or the products side by side, and their lowest form can lie well under it. Atoms keep their numbers in the clean stack, but for added ones and the site's own H, which follow those, and z runs across the layers. Each near atom is given in one periodic image, so a bond may cross the cell's edge. An IAO charge is an atom's charge in our DFT code's intrinsic atomic orbitals. This thin cell's gap is wider than the bulk's, so it can hold a carrier on atoms that it would leave in a thick layer.", "bonds_in_HSE06": {"broken": ["Si156–H236", "Si162–H236"], "formed": ["O121–H236", "Si156–Si162"]}, "barrier_eV": {"HSE06": 1.23, "HISS": 1.4, "r²SCAN": 1.24}, "reverse_barrier_eV": {"HSE06": 1.2, "HISS": 1.35, "r²SCAN": 1.04}, "reaction_energy_eV": {"HSE06": 0.03, "HISS": 0.05, "r²SCAN": 0.2}, "agreement_of_the_functionals": {"spread_of_the_barrier": "0.17 eV, or 14% of HSE06's barrier", "all_give_the_reaction_energy_one_sign": true}, "paths": {"HSE06": {"distance_along_it_angstrom": [0.0, 0.51, 1.36, 2.17, 2.77, 3.49, 4.3], "uncorrected_energy_eV": [0.0, 0.14, 1.23, 0.36, 0.3, 0.28, 0.02], "lengths_angstrom": {"O57–H236": [2.46, 2.35, 2.25, 2.23, 1.9, 2.61, 3.37], "O121–H236": [2.62, 2.3, 1.38, 0.97, 0.98, 0.97, 0.99], "Si156–Si162": [2.87, 2.83, 2.58, 2.37, 2.33, 2.34, 2.31], "Si156–H236": [1.58, 1.58, 1.76, 2.18, 2.39, 2.2, 2.34], "Si162–H236": [1.66, 1.64, 1.93, 2.4, 2.42, 2.68, 3.32]}}, "r²SCAN": {"distance_along_it_angstrom": [0.0, 0.67, 1.35, 2.13, 2.85, 3.49, 4.28], "uncorrected_energy_eV": [0.0, 0.3, 1.24, 0.51, 0.38, 0.2, 0.2], "lengths_angstrom": {"O57–H236": [2.46, 2.31, 2.26, 2.3, 2.87, 3.39, 3.39], "O121–H236": [2.6, 2.13, 1.38, 0.98, 0.97, 0.99, 0.99], "Si156–Si162": [2.88, 2.79, 2.58, 2.38, 2.33, 2.31, 2.31], "Si156–H236": [1.58, 1.59, 1.76, 2.15, 2.21, 2.33, 2.33], "Si162–H236": [1.66, 1.65, 1.94, 2.41, 2.86, 3.33, 3.33]}}}, "hydrogen's_vibrations_in_r²SCAN": {"moving_atoms_with_all_others_held": ["H236"], "harmonic_modes_per_cm": {"start": [876, 1257, 1928], "top": ["1162i", 1067, 1526], "end": [926, 1207, 3007]}, "zero_point_energy_to_add_eV": {"barrier": {"H": -0.091, "D": -0.064}, "reverse_barrier": {"H": -0.158, "D": -0.112}, "reaction_energy": {"H": 0.067, "D": 0.047}}}, "rates": {"about": "Estimates as (kT/h) exp(−barrier/kT), with any zero-point term above, and with no entropy or tunnelling. They are for atoms that already lie as at that end, so the supply of a reactant isn't in them. A barrier under 0.15 eV has none, nor has a path with no top between its ends, or an end that is held or that lies over a dip. The isotope ratio is from the harmonic partition functions of the modes above. An error of 0.1 eV is a factor of 18 at 125 °C, and of 6 at 400 °C.", "forward at 125 °C": {"log10_per_second": {"HSE06": -1.5, "HISS": -3.7, "r²SCAN": -1.6}, "spread_in_decades": 2.2, "rate_over_that_with_D_for_every_moving_H": 2.3}, "forward at 400 °C": {"log10_per_second": {"HSE06": 4.6, "HISS": 3.3, "r²SCAN": 4.5}, "spread_in_decades": 1.3, "rate_over_that_with_D_for_every_moving_H": 1.7}, "reverse at 125 °C": {"log10_per_second": {"HSE06": -0.3, "HISS": -2.2, "r²SCAN": 1.8}, "spread_in_decades": 4.0, "rate_over_that_with_D_for_every_moving_H": 4.0}, "reverse at 400 °C": {"log10_per_second": {"HSE06": 5.3, "HISS": 4.2, "r²SCAN": 6.5}, "spread_in_decades": 2.3, "rate_over_that_with_D_for_every_moving_H": 2.4}}, "electrons_in_HSE06": {"gap of amorphous Al₂O₃, eV": 5.44, "start": {"iao_charges": {"H236": -0.2, "Si156": 1.71, "Si162": 1.76, "O57": -0.89}, "localised orbitals over the valence edge of amorphous Al₂O₃": [{"eV": 5.95, "spin": "both", "filling": 0.0, "largest_shares": {"H236": 0.21, "Si162": 0.16, "Si156": 0.14, "O80": 0.06}}]}, "top": {"iao_charges": {"H236": 0.15, "Si156": 1.51, "Si162": 1.55, "O57": -0.91}, "localised orbitals over the valence edge of amorphous Al₂O₃": [{"eV": -0.7, "spin": "both", "filling": 1.0, "largest_shares": {"H236": 0.15, "O121": 0.13, "Si156": 0.08, "O54": 0.08}}, {"eV": 6.1, "spin": "both", "filling": 0.0, "largest_shares": {"H236": 0.15, "Si162": 0.11, "Si156": 0.08, "O121": 0.06}}]}, "end": {"iao_charges": {"H236": 0.39, "Si156": 1.34, "Si162": 1.42, "O57": -0.91}, "localised orbitals over the valence edge of amorphous Al₂O₃": [{"eV": -0.13, "spin": "both", "filling": 1.0, "largest_shares": {"Si156": 0.24, "Si162": 0.2, "O54": 0.1, "O57": 0.1}}]}}, "ends_in_HSE06": {"start": [{"atom": "H236", "bonds_angstrom": {"Si156": 1.58, "Si162": 1.657}, "bond_angles_degrees": [125.1]}, {"atom": "Si156", "bonds_angstrom": {"O54": 1.577, "O55": 1.579, "H236": 1.58, "O166": 1.593}, "bond_angles_degrees": [99.5, 106.3, 107.1, 110.3, 113.0, 118.9]}, {"atom": "Si162", "bonds_angstrom": {"O57": 1.563, "O80": 1.584, "O224": 1.607, "H236": 1.657}, "bond_angles_degrees": [98.6, 99.7, 102.6, 111.8, 111.8, 127.1]}, {"atom": "O57", "bonds_angstrom": {"Si162": 1.563, "Al11": 1.717}, "bond_angles_degrees": [164.6]}], "end": [{"atom": "H236", "bonds_angstrom": {"O121": 0.991}}, {"atom": "Si156", "bonds_angstrom": {"O166": 1.596, "O54": 1.617, "O55": 1.652, "Si162": 2.311}, "bond_angles_degrees": [99.8, 105.1, 106.8, 108.5, 109.4, 126.5]}, {"atom": "Si162", "bonds_angstrom": {"O57": 1.612, "O80": 1.62, "O224": 1.662, "Si156": 2.311}, "bond_angles_degrees": [90.9, 103.9, 104.6, 107.3, 118.1, 127.2]}, {"atom": "O57", "bonds_angstrom": {"Si162": 1.612, "Al11": 1.705}, "bond_angles_degrees": [158.2]}]}, "near_atoms_in_HSE06_angstrom": {"start": {"H236": [-1.04, 0.24, 0.27], "O121": [1.45, -0.49, -0.11], "Si156": [-1.23, -1.23, -0.29], "Si162": [-1.3, 1.63, -0.58], "O57": [0.03, 1.71, -1.39], "O55": [-0.58, -2.2, 0.77], "O54": [-0.75, -1.3, -1.79], "Si150": [2.19, 0.51, 0.9], "O66": [1.14, 0.94, 2.03], "Al22": [2.19, -1.53, -1.36], "O80": [-1.75, 2.57, 0.62], "O166": [-2.81, -1.35, -0.13], "Al11": [1.36, 1.37, -2.43], "O224": [-2.55, 1.23, -1.52], "O85": [2.63, 1.89, 0.13], "O118": [2.41, -0.05, -2.47], "O219": [1.57, -3.09, -0.45], "Si136": [0.43, -3.44, 0.68], "O103": [3.57, -0.21, 1.44], "Al2": [-1.45, -1.43, -3.38], "O64": [2.53, 2.73, -2.34], "Al13": [-2.67, 1.51, -3.27], "Si131": [-3.29, 2.91, 1.17], "O60": [1.09, 1.47, -4.18], "Si164": [-3.97, -2.46, 0.05], "O128": [-0.88, 4.39, -1.76], "O171": [-4.31, 2.28, 0.11], "O96": [-1.59, 2.64, -4.07]}, "top, those over 0.1 Å from the start": {"H236": [0.0, 0.0, 0.0], "O121": [1.33, -0.38, -0.07], "Si162": [-1.25, 1.37, -0.54], "O54": [-0.78, -1.45, -1.79], "O80": [-1.73, 2.36, 0.63], "O224": [-2.55, 1.11, -1.5]}, "end, those over 0.1 Å from the start": {"H236": [0.89, -0.94, 0.61], "O121": [1.63, -0.5, 0.11], "Si156": [-1.26, -1.0, -0.3], "Si162": [-1.31, 1.3, -0.49], "O55": [-0.38, -1.88, 0.79], "Si150": [2.44, 0.6, 1.08], "O66": [1.35, 0.94, 2.17], "O80": [-1.77, 2.37, 0.63], "O166": [-2.76, -1.53, -0.12], "O85": [2.75, 1.9, 0.19], "O118": [2.39, -0.05, -2.34], "Si136": [0.39, -3.32, 0.67], "O103": [3.78, -0.2, 1.51], "Si131": [-3.28, 2.79, 1.15], "Si164": [-3.93, -2.58, 0.04], "O171": [-4.36, 2.2, 0.13]}}, "run_times": ["r²SCAN relaxation in our DFT code (235 atoms): 40 s on 16 vCPUs (AMD EPYC).", "r²SCAN single point with a search for lower states in our DFT code, 4 runs (235 atoms): 67 to 237 s each on 16 vCPUs (AMD EPYC, Intel Xeon).", "sketches of the reaction's routes from a model of springs: 4 s on 2 vCPUs (AMD EPYC).", "searches for saddles and their ends with a learned potential, and not DFT (235 atoms): 34 s on one shared H100.", "r²SCAN single point in our DFT code, 4 runs (235 atoms): 23 to 68 s each on 16 vCPUs (AMD EPYC, Intel Xeon).", "r²SCAN relaxation of a reaction's end in our DFT code, 2 runs (235 atoms): 90 to 96 s each on 16 vCPUs (AMD EPYC, Intel Xeon).", "r²SCAN elastic band in our DFT code (235 atoms): 545 s on 16 vCPUs (AMD EPYC).", "HSE06 relaxation in our DFT code (235 atoms): 16 s on one H200.", "HSE06 single point with a search for lower states in our DFT code (235 atoms): 25 s on one H200.", "HSE06 relaxation of a reaction's end in our DFT code, 2 runs (235 atoms): 242 to 285 s each on 16 vCPUs (AMD EPYC, AMD EPYC 9755).", "HSE06 elastic band in our DFT code (235 atoms): 10,509 s on 16 vCPUs (Intel Xeon).", "HSE06 single point with a search for lower states in our DFT code, 3 runs (235 atoms): 736 to 2,007 s each on 16 vCPUs (AMD EPYC, Intel Xeon, Intel Xeon 6975P-C).", "HISS single point with a search for lower states in our DFT code, 3 runs (235 atoms): 747 to 1,153 s each on 16 vCPUs (Intel Xeon).", "HISS single point with a search for lower states in our DFT code (235 atoms): 36 s on one H200.", "r²SCAN displacements of hydrogen in our DFT code, 3 runs (235 atoms): 90 to 202 s each on 16 vCPUs (AMD EPYC, Intel Xeon)."]}